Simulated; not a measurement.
{"film": "amorphous InGaZnO₄", "defect": "an oxygen vacancy", "method": "Plane-wave PAW DFT in VASP 6.6.1, with the potentials In_d, Ga_d_GW, Zn, O and H, at 450 eV, in a periodic amorphous cell of about 72 metal atoms, made self-consistent at the one k-point (¼, ¼, ¼). Each run begins with a rough one in PBEsol, which in a charged cell gives a BRMIX warning, as it starts from neutral atoms. Every run is a single point at a structure that r²SCAN relaxed in our DFT code, in a cell that a learned potential had quenched. A defect's structure is a minimum from a search about one site. It needn't be the lowest there, nor its charge the stable one. The cell has one defect for about 100 O, and a uniform background cancels any charge. Its O are matched to the perfect film's by the least movement, which also names any vacant site, and a distance from the defect is from the nearest of that site and its H. r²SCAN and LAK are meta-GGAs, and HSE06 is a screened hybrid. A shift is a core electron's binding energy, as XPS sees it, less its element's mean in the perfect cell. An initial-state shift has no hole, and is that of the depth of r²SCAN's 1s level, for the metals too. A shift with the hole comes from the cost in total energy of taking an electron from one atom's O 1s, In 3d, Ga 2p or Zn 2p shell and out of the cell, while the valence electrons relax, without spin, and the atoms and the other core electrons are held. That cost less the 1s level's depth is set against its mean over eight O, or two atoms of that metal, drawn at random from the perfect cell, and the difference is added to the initial-state shift. A defect's cell is aligned with the perfect one on the levels of the half of the atoms that lie furthest from the defect. The atoms described are any hydroxyl's O, the nearest metal to any H on metal and, where electrons are trapped, the nearby metal or pair of metals whose spheres gain most s electrons in r²SCAN. Beside an H, those must also match the metals that hold the electrons in our DFT code. If that leaves no O or no metal, the most changed one is added, which is that within 4 Å whose 1s level the defect moves most, up or down. In, Ga and Zn count as bonded to O within 2.65, 2.35 and 2.5 Å, and to H within 2.45, 2.2 and 2.25, and H to O within 1.3.", "film's_making": "The film is modelled by 8 cubic, periodic and stoichiometric cells of 168 atoms, with no surface and no hydrogen of their own. A learned potential cooled each from a melt, at 10 K/ps from 1,900 to 700 K, at no pressure. r²SCAN relaxed the cells to zero pressure, though a cube keeps a shear stress of about 1 GPa, and aged them: it put a vacancy (neutral, and +2) or a proton at each O, or a hydride beside each metal atom, relaxed, undid that and relaxed again, and kept any form that was over 0.04 eV lower with no O–O or metal–metal bond. A wider search can still find lower ones. A sputtered or ALD film isn't made so, and its structure may differ.", "known_errors": "An initial-state shift can have the wrong sign beside a defect: in our first 450 or so defects, r²SCAN's hole added 0.4 to 1.0 eV at a hydroxyl, and took 0.3 to 1.0 eV from a metal with trapped electrons, 0.2 ± 0.1 from a hydride's metal and 0.1 ± 0.2 from an O beside a vacancy. Beside a charged defect that was alone, with no free carriers, the shifts would be roughly 0.2 eV higher for each positive charge and lower for each negative one, which can be 100% of them, and that isn't added. The few drawn atoms leave the zero of the shifts with a hole unsure by about 0.04 eV, or 8% of a shift of 0.5 eV. In five defects' cells, a cutoff of 600 eV or four k-points moved r²SCAN's shifts by at most 0.01 eV, or 2% of their mean size. Between gases, such shifts were within about 5% of those of PySCF with all electrons, though each metal had only two or three gases. No larger cell was tried, and no second code has repeated a film.", "lab_check": "Against hydroxyls' measured O 1s shifts in eight crystalline hydroxides and oxyhydroxides, r²SCAN's were 14% (0.16 eV) off on average, mostly too small, which passes our bar of 25%. LAK's and HSE06's were 12% off. In amorphous InGaZnO₄, ZnGa₂O₄ and ZnAl₂O₄, seven separations of O 1s from a metal's line, less the same in that metal's own oxide, were 92% (0.23 eV) off in r²SCAN, which misses that bar, though the sources themselves scatter by 0.1 to 0.3 eV. The shifts of metal–metal bonds in GaSe and InSe had the right sign and were 33% too small, but are too few for a test. No shift at a vacancy or a hydride was checked.", "series": "XPS shifts: oxygen vacancies in amorphous InGaZnO₄", "cell": {"name": "cell 8, site 114", "atoms_with_no_defect": "In24 Ga24 Zn24 O96", "side_Å": 12.92, "film's_density_g/cm³": 5.84}, "charge": "0", "metals_about_the_vacant_site_in_the_perfect_film": "Ga2Zn", "atoms_within_4_Å_of_the_defect_or_described_below,_by_their_numbers_in_this_cell,_xyz_in_Å": "the vacant site: 0.00 0.00 0.00; Ga 34: -1.10 0.75 0.81; Ga 39: 1.42 0.60 0.21; Zn 55: -0.84 0.40 -1.76; O 147: -2.01 1.71 -0.64; O 162: 2.68 -0.59 -0.52; O 81: 1.63 2.37 -0.41; O 142: -2.63 -0.13 1.29; O 145: -0.83 1.81 2.25; O 78: -2.14 -0.94 -1.91; O 137: 2.18 1.18 1.85; O 161: 0.60 -3.03 0.59; O 151: -0.33 1.81 -2.87; O 116: 1.05 -1.39 3.28; Zn 49: 0.93 1.89 3.17; O 135: 0.27 -1.86 -3.32; In 20: -3.76 -0.75 -0.34; Ga 32: -1.40 -2.42 -2.73; Ga 46: 0.58 -2.99 2.46; In 2: 2.90 -2.69 0.20", "atoms": [{"line": "O 1s of atom 78", "is": "the most changed O within 4 Å", "neighbours_(and_how_many_O_each_metal_has)": "Ga at 1.85 Å (4 O), Zn at 1.87 Å (3 O), In at 2.27 Å (6 O), In at 2.39 Å (6 O)", "from_the_defect_Å": 3.02, "in_the_perfect_film": "Ga at 1.85 Å (4 O), Zn at 1.90 Å (4 O), In at 2.26 Å (6 O), In at 2.32 Å (6 O)", "moved_from_there_Å": 0.08, "initial-state_shift_in_r²SCAN_eV": 0.43, "of_which_the_change_from_the_perfect_film_eV": 0.19, "shift_with_the_hole_eV": {"r²SCAN": 0.38, "LAK": 0.38, "HSE06": 0.38}}, {"line": "Ga 2p of atom 39", "is": "a metal with a share of the trapped electrons", "neighbours": "O at 1.88, 1.89 and 1.90 Å; nearest metal Ga at 2.60 Å", "from_the_defect_Å": 1.56, "in_the_perfect_film": "O at 1.83, 1.84, 1.85 and 1.86 Å; nearest metal Ga at 3.07 Å", "moved_from_there_Å": 0.29, "s_electrons_gained_in_r²SCAN": 0.06, "initial-state_shift_in_r²SCAN_eV": 0.52, "of_which_the_change_from_the_perfect_film_eV": 0.42, "shift_with_the_hole_eV": {"r²SCAN": 0.09, "LAK": 0.07, "HSE06": 0.1}}, {"line": "Ga 2p of atom 34", "is": "a metal with a share of the trapped electrons", "neighbours": "O at 1.81, 1.83 and 1.96 Å; nearest metal Ga at 2.60 Å", "from_the_defect_Å": 1.56, "in_the_perfect_film": "O at 1.78, 1.80, 1.85 and 1.90 Å; nearest metal Zn at 2.78 Å", "moved_from_there_Å": 0.31, "s_electrons_gained_in_r²SCAN": 0.06, "initial-state_shift_in_r²SCAN_eV": 0.38, "of_which_the_change_from_the_perfect_film_eV": 0.46, "shift_with_the_hole_eV": {"r²SCAN": -0.05, "LAK": -0.1, "HSE06": -0.05}}], "other_atoms_within_4_Å": {"columns": "the atom (and its neighbours), its distance from the defect in Å, its initial-state shift in r²SCAN, and the change in that from the perfect film, in eV", "rows": ["Zn 55 (3 O, was 4 O) 1.99 1.17 0.82", "O 147 (InGa2Zn) 2.72 0.43 0.10", "O 162 (InGa2) 2.80 0.34 0.03", "O 81 (In2Ga) 2.91 -0.15 -0.03", "O 142 (InGaZn) 2.93 -0.17 0.01", "O 145 (Ga2Zn) 3.01 -0.13 -0.17", "O 137 (InGa2Zn) 3.09 0.43 -0.09", "O 161 (InGa2) 3.15 0.45 0.10", "O 151 (In3Zn) 3.41 0.38 0.08", "O 116 (Ga2Zn) 3.71 0.31 0.01", "Zn 49 (4 O) 3.80 0.08 -0.07", "O 135 (Ga2Zn) 3.82 0.68 -0.01", "In 20 (6 O) 3.85 -0.17 0.00", "Ga 32 (4 O) 3.91 0.23 0.04", "Ga 46 (4 O) 3.91 0.00 0.02", "In 2 (6 O) 3.96 0.39 0.08"]}, "initial-state_shifts_in_r²SCAN_of_the_cell's_95_O": {"mean_change_from_the_perfect_film_of_the_11_within_4_Å_eV": 0.02, "greatest_eV": {"here": 0.98, "at_the_same_sites_in_the_perfect_film": 0.99}, "number_over_+0.8_eV": {"here": 1, "at_the_same_sites_in_the_perfect_film": 1}}, "mean_seconds_for_one_hole_on_16_vCPUs,_with_the_last_two_starting_from_r²SCAN's_orbitals": {"the start in PBEsol": 226, "r²SCAN": 386, "LAK": 446, "HSE06": 2619}, "run_times": ["r²SCAN ground state, with core levels and field gradients, in VASP, 2 runs (167 to 168 atoms): 492 to 786 s each on 16 vCPUs (AMD EPYC, Intel Xeon).", "single points with a core hole in r²SCAN, then LAK, then HSE06, in VASP, 3 runs (167 atoms): 2,764 to 4,706 s each on 16 vCPUs (AMD EPYC, Intel Xeon).", "LAK ground state, with core levels and field gradients, in VASP (167 atoms): 1,650 s on 16 vCPUs (Intel Xeon).", "HSE06 ground state, with core levels and field gradients, in VASP (167 atoms): 4,256 s on 16 vCPUs (AMD EPYC)."]}